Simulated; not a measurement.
{"formula": "Zr2RuIr3Si4", "space_group": "P-4m2", "property": "Mössbauer parameters", "of": {"nucleus": "99Ru"}, "method": {"name": "r²SCAN", "program": "dft", "known_error": "In our tests its isomer shifts missed 11 measured ones by 0.06 mm/s on average, of a range of 1.9."}, "notes": ["The parameters are for atoms at rest. Velocities are for the γ ray of 89.4 keV. The coupling is eQVzz, for the excited level's tabulated quadrupole moment Q of +231 mb (Stone, IAEA, INDC(NDS)-0833, 2021).", "The isomer shift is against Ru metal, from the density at the nucleus by a straight line that is fitted to the measured shifts of 11 sites. Four of those are complex ions, which we calculated in salts of our own choice. We haven't compared this nucleus's calculated couplings with measured ones.", "Spin–orbit coupling is left out, which can move the gradients at and beside Ir. In our tests it moved some heavy elements' by next to nothing, and Bi's in Bi₂Se₃ by over half."], "structure": {"cell": {"a": 4.07, "c": 9.49}, "sites": [["Zr", "2g", 0, 0.5, 0.2523], ["Ru", "1a", 0, 0, 0], ["Ir", "1b", 0.5, 0.5, 0], ["Ir", "2g", 0, 0.5, 0.6288], ["Si", "1c", 0.5, 0.5, 0.5], ["Si", "1d", 0, 0, 0.5], ["Si", "2g", 0, 0.5, 0.8715]], "relaxed_in": "r²SCAN", "starting_structure": "a calculated one from the Alexandria database"}, "values": {"sites": {"Ru": {"isomer_shift_mm_per_s": -0.3, "quadrupole_coupling_mm_per_s": 0.49, "Vzz_1e21_V_per_m2": 6.34, "asymmetry": 0, "Vzz_axis": "along c"}}}, "ground_state": {"method": "r²SCAN", "program": "dft", "energy_above_hull_meV_per_atom": 40, "magnetic_order": "none"}, "notes_on_the_results": {"notes": ["By Löwdin's projections, Ru's d orbitals hold 7.57 electrons, and dxy + dx²−y² − (dxz + dyz)/2 − dz² is −0.17, with z along the axis of Vzz. These counts move charge from anions to cations, so they compare only between sites with like neighbours, and to about 0.03 electron. A positive imbalance makes Vzz more positive, but uneven p orbitals, which aren't counted, often outweigh it."]}, "run_times": {"this_property": ["r²SCAN single point with electric field gradients (10 atoms, 2,352 k-points): 35 s on 16 vCPUs (Intel Xeon).", "r²SCAN single point with electric field gradients (10 atoms, 1,210 k-points): 56 s on 4 vCPUs (Intel Xeon).", "r²SCAN single point (10 atoms, 576 k-points): 42 s on 4 vCPUs (Intel Xeon).", "Together these used 16 vCPU-minutes."]}}